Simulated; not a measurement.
{"formula": "Sc3RhZn", "space_group": "Cmcm", "property": "magnetic ground state among collinear orders", "method": {"name": "r²SCAN", "program": "dft", "known_error": "On metals with no moment on V to Ni or in an f shell in our tests, it told rightly whether a magnet has a net moment or is an antiferromagnet in 4 of 7, gave moments to 7 of 18 that have no magnetic order, and made weak magnets' moments several times too large. Its competing phases and elements may have used any of our builds. Put on one zero, their energies agreed within 0.13 meV per atom in nine of ten, but about one magnetic run in fifty ended in another state."}, "notes": ["The moments are spins alone, and a site's is that within a sphere whose radius is about 0.4 of its atom's shortest bond.", "A label such as Sc3 counts that element's sites, in the structure's order.", "r²SCAN can give a metal moments that are too large, or that the real one lacks, and can choose the wrong order."], "caution": "Some of these results are doubtful; see the notes after them.", "values": {"magnetic_order": "antiferromagnetic", "kind_of_order_is_decided_in_this_method": true, "net_moment_μB_per_formula_unit": 0.0, "site_moments_μB": {"Sc3": [0.32, -0.32], "Rh": [0.03, -0.03]}, "list_of_orders": [{"order": "spins opposed in none of the Sc1–Sc1 pairs at 3.28 Å, none at 4.64 Å, none of the Sc3–Sc3 pairs at 4.64 Å and all of the Sc1–Sc3 pairs at 6.48 Å (0.3 μB on Sc)", "energy_meV_per_magnetic_atom": -7.5}, {"order": "the ground state's order (spins opposed in half of the Sc3–Sc3 pairs at 4.64 Å)", "energy_meV_per_magnetic_atom": -0.9}, {"order": "parallel spins (0.3 μB on Sc)", "energy_meV_per_magnetic_atom": 0}]}, "structure": {"cell": {"a": 4.613, "b": 17.655, "c": 4.67}, "sites": [["Sc", "4c", 0, 0.0681, 0.25], ["Sc", "4c", 0, 0.25, 0.25], ["Sc", "4c", 0, 0.4333, 0.25], ["Rh", "4c", 0, 0.658, 0.25], ["Zn", "4c", 0, 0.842, 0.25]], "relaxed_in": "r²SCAN", "starting_structure": "a calculated one from the Alexandria database"}, "ground_state": {"method": "r²SCAN", "program": "dft", "energy_above_hull_meV_per_atom": 63}, "notes_on_the_results": {"notes": ["By their coarse meshes of k-points, the list's energies can be several meV off.", "Spins are parallel out to 3.32 Å, and opposed in all of the Sc3–Sc3 pairs at 4.61 Å and in none at 4.67 Å. The spins form alternating (110) layers, 4.5 Å apart.", "This is the lowest state found from 21 collinear starts. The list's distances and energies, per magnetic atom, are from rougher runs with fewer k-points, on the structure relaxed from parallel spins. With the two compared states relaxed and with the full k-points, this state lies 7.3 meV per magnetic atom below parallel spins. The list leaves out further states, from +14.1 up. The atoms that count as magnetic here are 1/3 of the Sc."]}}